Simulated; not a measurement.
{"formula": "Ti5Mn4Ru", "space_group": "P4/mmm", "property": "Bader charges", "method": {"name": "r²SCAN, with Bader's analysis of the density", "program": "our DFT code", "known_error": "In our tests on over 100 crystals, our DFT code's and VASP's mean charges of an element differed by 0.01 e in the median, and by about 0.3 e at most, in perchlorates, where our DFT code's match a calculation with all the electrons."}, "notes": ["Sites are numbered by element in the order of the structure's list, and are given only where an element's atoms differ by 0.05 e or more.", "A Bader charge is not an oxidation state: in a salt it's usually smaller, and in an alloy it also counts how the atoms share the space.", "Our own script averages the atoms' charges, and gives any maximum of the density on a bond between two like atoms of a non-metal or metalloid to those atoms.", "Electrons between the atoms, as in an electride, count as an atom's unless the density has a maximum there.", "The remaining notes are on the crystal's structure and ground state.", "r²SCAN can give a metal moments that are too large, or that the real one lacks, and can choose the wrong order."], "caution": "The crystal's structure or ground state is in some doubt; see the notes after the results.", "values": {"mean_charges_e": {"Ti": 1.16, "Mn": -1.07, "Ru": -1.55}, "charges_of_unlike_sites_e": {"Ti1": 1.09, "Ti2": 1.1, "Ti3": 1.27}, "mean_basin_volumes_Å3": {"Ti": 10.2, "Mn": 17.0, "Ru": 19.9}}, "structure": {"cell": {"a": 3.033, "c": 15.149}, "sites": [["Ti", "1a", 0, 0, 0], ["Ti", "2g", 0, 0, 0.201], ["Ti", "2g", 0, 0, 0.3985], ["Mn", "2h", 0.5, 0.5, 0.1003], ["Mn", "2h", 0.5, 0.5, 0.2982], ["Ru", "1d", 0.5, 0.5, 0.5]], "relaxed_in": "r²SCAN", "starting_structure": "a calculated one from the Alexandria database"}, "ground_state": {"method": "r²SCAN", "program": "our DFT code", "energy_above_hull_meV_per_atom": 2, "magnetic_order": "ferrimagnetic", "kind_of_order_is_decided_in_this_method": false}, "notes_on_the_results": {"notes": ["The remaining notes are on the crystal's structure and ground state.", "The magnetic order is undecided, since the lowest states are too close to rank with confidence."]}, "run_times": {"this_property": ["Our DFT code, r²SCAN single point with Bader charges (10 atoms, 676 k-points, spin-polarised): 35 s on 16 vCPUs (AMD EPYC)."]}}